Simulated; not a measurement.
{"formula": "CaInPuBr6", "space_group": "P-31c", "property": "magnetic ground state among collinear orders", "method": {"name": "r²SCAN+U (U = 1 eV on Pu)", "program": "dft", "known_error": "Our tests don't give its error for the magnetic order of a compound of Np or Pu, and it can choose the wrong order, or give one to a crystal that really has none."}, "notes": ["The moments are spins alone, and a site's is that within a sphere whose radius is about 0.4 of its atom's shortest bond.", "The values with spin–orbit coupling rest on a further run, with no atom moved and the spins started along c. All the others leave it out. A small change in an actinide's spin doesn't show that the coupling matters little.", "The moments on plutonium are the spins alone, without the orbital moment, which opposes the spin and is usually as large or larger. The real moments on plutonium, and their order, may be quite different, or they may vanish. With five 5f electrons plutonium's real moment is about 1 μB at most, and with six it is zero, so a larger spin here doesn't mean a larger real moment."], "caution": "Some of these results are doubtful; see the notes after them.", "structure": {"cell": {"a": 7.512, "c": 13.933}, "sites": [["Ca", "2c", "1/3", "2/3", 0.25], ["In", "2b", 0, 0, 0], ["Pu", "2d", "2/3", "1/3", 0.25], ["Br", "12i", 0.0007, 0.3658, 0.6328]], "relaxed_in": "r²SCAN+U (U = 1 eV on Pu)", "starting_structure": "a calculated one from the Alexandria database"}, "values": {"magnetic_order": "ferromagnetic", "kind_of_order_is_decided_in_this_method": false, "net_moment_μB_per_formula_unit": 5.0, "magnetisation_T": 0.17, "site_moments_μB": {"Pu": 4.81}, "with_spin_orbit": {"sizes_of_spin_moments_μB": {"Pu": 4.65}, "net_spin_moment_μB_per_formula_unit": 4.86}, "without_it_on_the_same_k_points": {"sizes_of_spin_moments_μB": {"Pu": 4.81}, "net_spin_moment_μB_per_formula_unit": 5.0}, "list_of_orders": [{"order": "parallel spins", "energy_meV_per_magnetic_atom": 0}, {"order": "spins opposed in none of the Pu–Pu pairs at 7.51 Å and all at 8.19 Å", "energy_meV_per_magnetic_atom": 0.0}, {"order": "spins opposed in none of the Pu–Pu pairs at 7.51 Å and half at 8.19 Å", "energy_meV_per_magnetic_atom": 0.0}, {"order": "spins opposed in half of the Pu–Pu pairs at 7.51 Å and none at 8.19 Å", "energy_meV_per_magnetic_atom": 0.1}, {"order": "spins opposed in all of the Pu–Pu pairs at 7.51 Å and all at 8.19 Å", "energy_meV_per_magnetic_atom": 0.1}]}, "ground_state": {"method": "r²SCAN+U", "program": "dft", "energy_above_hull_meV_per_atom": 9}, "notes_on_the_results": {"notes": ["By their coarse meshes of k-points, the list's energies can be several meV off.", "The magnetic order is undecided, since the lowest states are too close to rank with confidence. One of them has opposed spins and no net moment, and the values are for another. The spins lie 7.5 Å or more apart and hardly couple, so they would be paramagnetic at all but the lowest temperatures.", "This is the lowest state found from nine collinear starts. The list's distances and energies, per Pu, are from rougher runs with fewer k-points, on the structure relaxed from parallel spins. With the full k-points, and relaxed only where that promised a gain, the best other state lies within 0.1 meV per Pu of it. The list leaves out further states, from +0.1 up.", "An order of the f orbitals strains the crystal by up to 0.3% and shifts atoms by up to 0.02 Å, which is averaged out in the structure that is given.", "The electrons with a U may settle in several states, and this is the lowest that a search found in this cell. The orbitals with a U have less symmetry than the starting structure, and the atoms were free to follow. A run that starts from free atoms' orbitals, with high parallel spins, ends instead in a metal. That lies 55 meV per atom above the lowest state that a search of the orbitals finds, with both on a starting guess that a learned potential had relaxed and DFT hadn't."]}}